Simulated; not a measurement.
{"formula": "ScPdPtCu", "space_group": "F-43m", "property": "plasma frequency and Fermi velocity", "method": {"name": "r²SCAN", "program": "The DFT code and BoltzTraP2 26.3.1", "known_error": "In our tests on 28 metals, its plasma frequencies missed the measured ones by 13% in the median and were mostly too high, most of all in the magnets Fe and FeSn, at 1.7 and 2.6 times the measured."}, "notes": ["BoltzTraP2 interpolated the bands from 120 irreducible k-points. The sums over the Fermi surface are at 300 K, without spin–orbit coupling. The plasma frequency is Drude's, unscreened. All electrons are taken to have one mean free path λ, which isn't calculated. Correlations that make electrons heavier are left out."], "structure": {"cell": {"a": 6.257}, "sites": [["Sc", "4a", 0, 0, 0], ["Pd", "4c", 0.25, 0.25, 0.25], ["Pt", "4d", 0.75, 0.75, 0.75], ["Cu", "4b", 0.5, 0.5, 0.5]], "relaxed_in": "r²SCAN", "starting_structure": "a calculated one from the Alexandria database"}, "values": {"plasma_frequency_eV": 4.95, "rms_fermi_velocity_1e5_m_per_s": 5.46, "resistivity_times_mean_free_path_1e-16_ohm_m2": 11.7}, "ground_state": {"method": "r²SCAN", "program": "dft", "energy_above_hull_meV_per_atom": 85, "magnetic_order": "none"}, "notes_on_the_results": {"notes": ["On their own k-mesh, these sums have 0.48 states per eV and atom at the Fermi level."]}, "run_times": {"this_property": ["r²SCAN single point with band energies, 3 runs (4 atoms, 9×9×9 k-mesh): from 12 s (bands at 120 k-points) to 35 s (bands at 320 k-points) on 4 vCPUs (Intel Xeon), summing to 67 s.", "BoltzTraP2, band interpolation and Boltzmann transport, 2 runs (4 atoms, 3 bands): 7 s (56 irreducible k-points) and 7 s (120 irreducible k-points) on 4 vCPUs (Intel Xeon).", "Together these used 5.4 vCPU-minutes."]}}